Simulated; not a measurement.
{"formula": "AgI", "space_group": "F-43m", "property": "permittivity and refractive index", "units": {}, "notes": ["The starting structure is a measured one from the Crystallography Open Database, with 2 atoms in the primitive cell.", "A method without structure_from relaxed the crystal itself. Its time sums all of its runs on this crystal, with any search of magnetic orders. A method with structure_from starts from that ground state, whose runs its time leaves out, and so does one with relaxed_again_from, which then relaxes the crystal by its own method. Runs on elements and free atoms, which many crystals share, are mostly left out too. Machines differ, so like runs' times can differ severalfold. K-points are counted before symmetry."], "caution": "Some of these results are doubtful; see the notes after them.", "calculated": {"the local density approximation": [{"method": "LDA", "program": "our DFT code", "structure_from": "LDA", "calculation": "the dielectric response", "qualified_as": {"refractive index": "of the electrons alone, at long wavelengths", "birefringence": "of the electrons alone, at long wavelengths; in size"}, "caution": "Some of these results are doubtful; see the notes after them.", "values": {"static permittivity": 7.27, "electronic permittivity": 5.93, "refractive index": 2.43, "birefringence": 0.0}, "vCPU_hours": 0.034, "longest_run": "Our DFT code, LDA DFPT Γ-point phonons, permittivity and Born charges with their ground state (2 atoms, 7×7×7 k-mesh, 10×10×10 non-uniform k-mesh for the field's response in a reduced basis): 31 s on 4 vCPUs (Intel Xeon)", "notes_on_the_results": {"notes": ["In LDA, whose gaps are usually too narrow, the least direct gap is only 1.06 eV, so the index and the figures that follow from it may be too large."]}}], "GGAs": [{"method": "BLYP", "program": "our DFT code", "structure_from": "BLYP", "calculation": "the dielectric response", "qualified_as": {"refractive index": "of the electrons alone, at long wavelengths", "birefringence": "of the electrons alone, at long wavelengths; in size"}, "caution": "Some of these results are doubtful; see the notes after them.", "values": {"static permittivity": 8.49, "electronic permittivity": 4.9, "refractive index": 2.21, "birefringence": 0.0}, "vCPU_hours": 0.021, "longest_run": "Our DFT code, BLYP DFPT Γ-point phonons, permittivity and Born charges with their ground state (2 atoms, 7×7×7 k-mesh, 8×8×8 k-mesh for the field's response in a reduced basis): 19 s on 4 vCPUs (AMD EPYC)", "notes_on_the_results": {"notes": ["In BLYP, whose gaps are usually too narrow, the least direct gap is only 1.30 eV, so the index and the figures that follow from it may be too large."]}}, {"method": "PBE", "program": "our DFT code", "structure_from": "PBE", "calculation": "the dielectric response", "qualified_as": {"refractive index": "of the electrons alone, at long wavelengths", "birefringence": "of the electrons alone, at long wavelengths; in size"}, "caution": "Some of these results are doubtful; see the notes after them.", "values": {"static permittivity": 7.5, "electronic permittivity": 5.12, "refractive index": 2.26, "birefringence": 0.0}, "vCPU_hours": 0.017, "longest_run": "Our DFT code, PBE DFPT Γ-point phonons, permittivity and Born charges with their ground state (2 atoms, 7×7×7 k-mesh, 8×8×8 k-mesh for the field's response in a reduced basis): 15 s on 4 vCPUs (AMD EPYC)", "notes_on_the_results": {"notes": ["In PBE, whose gaps are usually too narrow, the least direct gap is only 1.34 eV, so the index and the figures that follow from it may be too large."]}}, {"method": "PBEsol", "program": "our DFT code", "structure_from": "PBEsol", "calculation": "the dielectric response", "qualified_as": {"refractive index": "of the electrons alone, at long wavelengths", "birefringence": "of the electrons alone, at long wavelengths; in size"}, "caution": "Some of these results are doubtful; see the notes after them.", "values": {"static permittivity": 7.2, "electronic permittivity": 5.57, "refractive index": 2.36, "birefringence": 0.0}, "vCPU_hours": 0.019, "longest_run": "Our DFT code, PBEsol DFPT Γ-point phonons, permittivity and Born charges with their ground state (2 atoms, 7×7×7 k-mesh, 8×8×8 k-mesh for the field's response in a reduced basis): 17 s on 4 vCPUs (AMD EPYC)", "notes_on_the_results": {"notes": ["In PBEsol, whose gaps are usually too narrow, the least direct gap is only 1.20 eV, so the index and the figures that follow from it may be too large."]}}, {"method": "PBEsol", "program": "our DFT code", "structure_from": "r²SCAN+rVV10", "calculation": "the electrons' response", "qualified_as": {"electronic permittivity": "on the structure from r²SCAN+rVV10", "refractive index": "on the structure from r²SCAN+rVV10, of the electrons alone, at long wavelengths", "birefringence": "on the structure from r²SCAN+rVV10, of the electrons alone, at long wavelengths; in size"}, "values": {"electronic permittivity": 5.47, "refractive index": 2.34, "birefringence": 0.0}, "vCPU_hours": 0.02, "longest_run": "Our DFT code, PBEsol DFPT permittivity and Born charges with their ground state (2 atoms, 6×6×6 k-mesh, 6×6×6 k-mesh for the field's response in a reduced basis): 17 s on 4 vCPUs (Intel Xeon)"}, {"method": "revPBE", "program": "our DFT code", "structure_from": "revPBE", "calculation": "the dielectric response", "qualified_as": {"refractive index": "of the electrons alone, at long wavelengths", "birefringence": "of the electrons alone, at long wavelengths; in size"}, "caution": "Some of these results are doubtful; see the notes after them.", "values": {"static permittivity": 8.03, "electronic permittivity": 4.78, "refractive index": 2.19, "birefringence": 0.0}, "vCPU_hours": 0.017, "longest_run": "Our DFT code, revPBE DFPT Γ-point phonons, permittivity and Born charges with their ground state (2 atoms, 6×6×6 k-mesh, 6×6×6 k-mesh for the field's response in a reduced basis): 15 s on 4 vCPUs (AMD EPYC)"}, {"method": "RPBE", "program": "our DFT code", "structure_from": "RPBE", "calculation": "the dielectric response", "qualified_as": {"refractive index": "of the electrons alone, at long wavelengths", "birefringence": "of the electrons alone, at long wavelengths; in size"}, "caution": "Some of these results are doubtful; see the notes after them.", "values": {"static permittivity": 8.35, "electronic permittivity": 4.68, "refractive index": 2.16, "birefringence": 0.0}, "vCPU_hours": 0.029, "longest_run": "Our DFT code, RPBE DFPT Γ-point phonons, permittivity and Born charges with their ground state (2 atoms, 6×6×6 k-mesh, 6×6×6 k-mesh for the field's response in a reduced basis): 26 s on 4 vCPUs (Intel Xeon)"}], "GGAs with dispersion forces": [{"method": "PBE+D3", "program": "our DFT code", "structure_from": "PBE+D3", "calculation": "the dielectric response", "qualified_as": {"refractive index": "of the electrons alone, at long wavelengths", "birefringence": "of the electrons alone, at long wavelengths; in size"}, "caution": "Some of these results are doubtful; see the notes after them.", "values": {"static permittivity": 6.98, "electronic permittivity": 5.3, "refractive index": 2.3, "birefringence": 0.0}, "vCPU_hours": 0.019, "longest_run": "Our DFT code, PBE+D3 DFPT Γ-point phonons, permittivity and Born charges with their ground state (2 atoms, 7×7×7 k-mesh, 8×8×8 k-mesh for the field's response in a reduced basis): 17 s on 4 vCPUs (AMD EPYC)", "notes_on_the_results": {"notes": ["In PBE+D3, whose gaps are usually too narrow, the least direct gap is only 1.34 eV, so the index and the figures that follow from it may be too large."]}}, {"method": "revPBE+D3", "program": "our DFT code", "structure_from": "revPBE+D3", "calculation": "the dielectric response", "qualified_as": {"refractive index": "of the electrons alone, at long wavelengths", "birefringence": "of the electrons alone, at long wavelengths; in size"}, "caution": "Some of these results are doubtful; see the notes after them.", "values": {"static permittivity": 6.7, "electronic permittivity": 5.17, "refractive index": 2.27, "birefringence": 0.0}, "vCPU_hours": 0.019, "longest_run": "Our DFT code, revPBE+D3 DFPT Γ-point phonons, permittivity and Born charges with their ground state (2 atoms, 7×7×7 k-mesh, 8×8×8 k-mesh for the field's response in a reduced basis): 17 s on 4 vCPUs (AMD EPYC)", "notes_on_the_results": {"notes": ["In revPBE+D3, whose gaps are usually too narrow, the least direct gap is only 1.49 eV, so the index and the figures that follow from it may be too large."]}}], "meta-GGAs": [{"method": "r²SCAN", "program": "our DFT code", "structure_from": "r²SCAN+rVV10", "calculation": "the dielectric response", "qualified_as": {"refractive index": "of the electrons alone, at long wavelengths", "birefringence": "of the electrons alone, at long wavelengths; in size"}, "values": {"electronic permittivity": 4.71, "refractive index": 2.17, "birefringence": 0.0}, "vCPU_hours": 0.037, "longest_run": "Our DFT code, r²SCAN DFPT permittivity and Born charges with their ground state (2 atoms, 6×6×6 k-mesh, 6×6×6 k-mesh for the field's response in a reduced basis): 17 s on 4 vCPUs (AMD EPYC)", "time_is_shared_with": ["r²SCAN+rVV10"]}, {"method": "r²SCAN", "program": "our DFT code", "structure_from": "r²SCAN", "calculation": "the dielectric response", "qualified_as": {"refractive index": "of the electrons alone, at long wavelengths", "birefringence": "of the electrons alone, at long wavelengths; in size"}, "values": {"static permittivity": 6.56, "electronic permittivity": 4.63, "refractive index": 2.15, "birefringence": 0.0}, "vCPU_hours": 0.033, "longest_run": "Our DFT code, r²SCAN DFPT Γ-point phonons, permittivity and Born charges with their ground state (2 atoms, 6×6×6 k-mesh, 6×6×6 k-mesh for the field's response in a reduced basis): 30 s on 4 vCPUs (AMD EPYC)"}, {"method": "r²SCAN", "program": "our DFT code", "structure_from": "r²SCAN+D4", "calculation": "the dielectric response", "qualified_as": {"refractive index": "of the electrons alone, at long wavelengths", "birefringence": "of the electrons alone, at long wavelengths; in size"}, "values": {"electronic permittivity": 4.68, "refractive index": 2.16, "birefringence": 0.0}, "vCPU_hours": 0.049, "longest_run": "Our DFT code, r²SCAN DFPT permittivity and Born charges with their ground state (2 atoms, 6×6×6 k-mesh, 6×6×6 k-mesh for the field's response in a reduced basis): 38 s on 4 vCPUs (Intel Xeon)", "time_is_shared_with": ["r²SCAN+D4"]}, {"method": "r²SCAN with spin–orbit coupling, by independent particles and with the shift to HSE06's gap", "program": "our DFT code", "structure_from": "r²SCAN+rVV10", "calculation": "an absorption spectrum with spin–orbit coupling", "values": {"electronic permittivity": 4.63}, "vCPU_hours": 0.74, "longest_run": "Our DFT code, r²SCAN+SOC single point with independent-particle optics (2 atoms, 6×6×6 k-mesh, 36×36×36 k-mesh for the optics, 26 empty bands): 2.3 min on 16 vCPUs (AMD EPYC)", "time_is_shared_with": ["r²SCAN with spin–orbit coupling, by independent particles and with the shift to HSE06's gap, at 589 nm", "r²SCAN with spin–orbit coupling, by independent particles and with the shift to HSE06's gap, at long wavelengths"]}, {"method": "r²SCAN with spin–orbit coupling, by independent particles and with the shift to HSE06's gap, at 589 nm", "program": "our DFT code", "structure_from": "r²SCAN+rVV10", "calculation": "an absorption spectrum with spin–orbit coupling", "qualified_as": {"birefringence": "in size"}, "values": {"refractive index": 2.3, "birefringence": 0.0}, "vCPU_hours": 0.74, "longest_run": "Our DFT code, r²SCAN+SOC single point with independent-particle optics (2 atoms, 6×6×6 k-mesh, 36×36×36 k-mesh for the optics, 26 empty bands): 2.3 min on 16 vCPUs (AMD EPYC)", "time_is_shared_with": ["r²SCAN with spin–orbit coupling, by independent particles and with the shift to HSE06's gap", "r²SCAN with spin–orbit coupling, by independent particles and with the shift to HSE06's gap, at long wavelengths"]}, {"method": "r²SCAN with spin–orbit coupling, by independent particles and with the shift to HSE06's gap, at long wavelengths", "program": "our DFT code", "structure_from": "r²SCAN+rVV10", "calculation": "an absorption spectrum with spin–orbit coupling", "qualified_as": {"birefringence": "in size"}, "values": {"refractive index": 2.15, "birefringence": 0.0}, "vCPU_hours": 0.74, "longest_run": "Our DFT code, r²SCAN+SOC single point with independent-particle optics (2 atoms, 6×6×6 k-mesh, 36×36×36 k-mesh for the optics, 26 empty bands): 2.3 min on 16 vCPUs (AMD EPYC)", "time_is_shared_with": ["r²SCAN with spin–orbit coupling, by independent particles and with the shift to HSE06's gap", "r²SCAN with spin–orbit coupling, by independent particles and with the shift to HSE06's gap, at 589 nm"]}, {"method": "r²SCAN+D3", "program": "our DFT code", "structure_from": "r²SCAN+D3", "calculation": "the dielectric response", "qualified_as": {"refractive index": "of the electrons alone, at long wavelengths", "birefringence": "of the electrons alone, at long wavelengths; in size"}, "caution": "Some of these results are doubtful; see the notes after them.", "values": {"static permittivity": 6.38, "electronic permittivity": 4.7, "refractive index": 2.17, "birefringence": 0.0}, "vCPU_hours": 0.033, "longest_run": "Our DFT code, r²SCAN+D3 DFPT Γ-point phonons, permittivity and Born charges with their ground state (2 atoms, 6×6×6 k-mesh, 6×6×6 k-mesh for the field's response in a reduced basis): 30 s on 4 vCPUs (AMD EPYC)"}, {"method": "r²SCAN+D4", "program": "our DFT code", "structure_from": "r²SCAN+D4", "calculation": "the dielectric response", "values": {"static permittivity": 6.42}, "vCPU_hours": 0.049, "longest_run": "Our DFT code, r²SCAN DFPT permittivity and Born charges with their ground state (2 atoms, 6×6×6 k-mesh, 6×6×6 k-mesh for the field's response in a reduced basis): 38 s on 4 vCPUs (Intel Xeon)", "time_is_shared_with": ["r²SCAN"]}, {"method": "r²SCAN+rVV10", "program": "our DFT code", "structure_from": "r²SCAN+rVV10", "calculation": "the dielectric response", "values": {"static permittivity": 6.35}, "vCPU_hours": 0.037, "longest_run": "Our DFT code, r²SCAN DFPT permittivity and Born charges with their ground state (2 atoms, 6×6×6 k-mesh, 6×6×6 k-mesh for the field's response in a reduced basis): 17 s on 4 vCPUs (AMD EPYC)", "time_is_shared_with": ["r²SCAN"]}, {"method": "r²SCAN+rVV10", "program": "VASP 6.6.1", "structure_from": "r²SCAN+rVV10", "calculation": "the dielectric response", "qualified_as": {"refractive index": "of the electrons alone, at long wavelengths", "birefringence": "of the electrons alone, at long wavelengths; in size"}, "notes": ["VASP calculated the response to a field from finite fields, and the vibrations at Γ from displacements in r²SCAN+rVV10, for the crystal as our DFT code relaxed it."], "values": {"static permittivity": 6.41, "electronic permittivity": 4.73, "refractive index": 2.18, "birefringence": 0.0}}, {"method": "r²SCAN+rVV10 with independent particles and r²SCAN+rVV10's gap", "program": "our DFT code", "structure_from": "r²SCAN+rVV10", "calculation": "an absorption spectrum", "qualified_as": {"refractive index": "at long wavelengths", "birefringence": "at long wavelengths; in size"}, "values": {"electronic permittivity": 5.06, "refractive index": 2.25, "birefringence": 0.0}, "vCPU_hours": 0.011, "longest_run": "Our DFT code, r²SCAN+rVV10 single point with independent-particle optics (2 atoms, 6×6×6 k-mesh, 13 empty bands): 6 s on 4 vCPUs (AMD EPYC)"}], "hybrid functionals": [{"method": "B3LYP", "program": "our DFT code", "structure_from": "B3LYP", "calculation": "the dielectric response", "qualified_as": {"refractive index": "of the electrons alone, at long wavelengths", "birefringence": "of the electrons alone, at long wavelengths; in size"}, "values": {"static permittivity": 7.17, "electronic permittivity": 4.17, "refractive index": 2.04, "birefringence": 0.0}, "vCPU_hours": 0.48, "longest_run": "Our DFT code, B3LYP DFPT Γ-point phonons with their ground state (2 atoms, 6×6×6 k-mesh): 40 s on 16 vCPUs (AMD EPYC)"}, {"method": "HSE06", "program": "our DFT code", "structure_from": "HSE06", "calculation": "the dielectric response", "qualified_as": {"refractive index": "of the electrons alone, at long wavelengths", "birefringence": "of the electrons alone, at long wavelengths; in size"}, "values": {"static permittivity": 6.47, "electronic permittivity": 4.27, "refractive index": 2.07, "birefringence": 0.0}, "vCPU_hours": 0.3, "longest_run": "Our DFT code, HSE06 DFPT Γ-point phonons with their ground state (2 atoms, 6×6×6 k-mesh): 36 s on 16 vCPUs (AMD EPYC)"}, {"method": "HSE06", "program": "our DFT code", "structure_from": "r²SCAN+rVV10", "calculation": "the electrons' response", "qualified_as": {"electronic permittivity": "on the structure from r²SCAN+rVV10", "refractive index": "on the structure from r²SCAN+rVV10, of the electrons alone, at long wavelengths", "birefringence": "on the structure from r²SCAN+rVV10, of the electrons alone, at long wavelengths; in size"}, "values": {"electronic permittivity": 4.41, "refractive index": 2.1, "birefringence": 0.0}, "vCPU_hours": 0.19, "longest_run": "Our DFT code, HSE06 DFPT permittivity and Born charges with their ground state (2 atoms, 4×4×4 k-mesh, 4×4×4 k-mesh for the field's response in a reduced basis, 3×3×3 k-mesh for the exact exchange in that response): 39 s on 16 vCPUs (AMD EPYC)"}, {"method": "HSE06+D3", "program": "our DFT code", "structure_from": "HSE06+D3", "calculation": "the dielectric response", "qualified_as": {"refractive index": "of the electrons alone, at long wavelengths", "birefringence": "of the electrons alone, at long wavelengths; in size"}, "values": {"static permittivity": 5.91, "electronic permittivity": 4.48, "refractive index": 2.12, "birefringence": 0.0}, "vCPU_hours": 0.32, "longest_run": "Our DFT code, HSE06+D3 DFPT Γ-point phonons with their ground state (2 atoms, 6×6×6 k-mesh): 38 s on 16 vCPUs (AMD EPYC)"}, {"method": "HSEsol", "program": "our DFT code", "structure_from": "HSEsol", "calculation": "the dielectric response", "qualified_as": {"refractive index": "of the electrons alone, at long wavelengths", "birefringence": "of the electrons alone, at long wavelengths; in size"}, "values": {"static permittivity": 6.19, "electronic permittivity": 4.54, "refractive index": 2.13, "birefringence": 0.0}, "vCPU_hours": 0.32, "longest_run": "Our DFT code, HSEsol DFPT Γ-point phonons with their ground state (2 atoms, 6×6×6 k-mesh): 33 s on 16 vCPUs (AMD EPYC)"}, {"method": "PBE0", "program": "our DFT code", "structure_from": "PBE0", "calculation": "the dielectric response", "qualified_as": {"refractive index": "of the electrons alone, at long wavelengths", "birefringence": "of the electrons alone, at long wavelengths; in size"}, "values": {"static permittivity": 6.37, "electronic permittivity": 4.22, "refractive index": 2.05, "birefringence": 0.0}, "vCPU_hours": 0.82, "longest_run": "Our DFT code, PBE0 DFPT Γ-point phonons with their ground state (2 atoms, 6×6×6 k-mesh): 2.2 min on 16 vCPUs (Intel Xeon)"}, {"method": "r²SCAN+rVV10 with independent particles and HSE06's gap", "program": "our DFT code", "structure_from": "r²SCAN+rVV10", "calculation": "an absorption spectrum", "values": {"electronic permittivity": 4.61}, "vCPU_hours": 0.028, "longest_run": "Our DFT code, r²SCAN+rVV10 single point with independent-particle optics (2 atoms, 6×6×6 k-mesh, 13 empty bands): 5 s on 4 vCPUs (AMD EPYC)", "time_is_shared_with": ["r²SCAN+rVV10 with independent particles and HSE06's gap, at 589 nm", "r²SCAN+rVV10 with independent particles and HSE06's gap, at long wavelengths"]}, {"method": "r²SCAN+rVV10 with independent particles and HSE06's gap, at 589 nm", "program": "our DFT code", "structure_from": "r²SCAN+rVV10", "calculation": "an absorption spectrum", "qualified_as": {"birefringence": "in size"}, "values": {"refractive index": 2.27, "birefringence": 0.0}, "vCPU_hours": 0.028, "longest_run": "Our DFT code, r²SCAN+rVV10 single point with independent-particle optics (2 atoms, 6×6×6 k-mesh, 13 empty bands): 5 s on 4 vCPUs (AMD EPYC)", "time_is_shared_with": ["r²SCAN+rVV10 with independent particles and HSE06's gap", "r²SCAN+rVV10 with independent particles and HSE06's gap, at long wavelengths"]}, {"method": "r²SCAN+rVV10 with independent particles and HSE06's gap, at long wavelengths", "program": "our DFT code", "structure_from": "r²SCAN+rVV10", "calculation": "an absorption spectrum", "qualified_as": {"birefringence": "in size"}, "values": {"refractive index": 2.15, "birefringence": 0.0}, "vCPU_hours": 0.028, "longest_run": "Our DFT code, r²SCAN+rVV10 single point with independent-particle optics (2 atoms, 6×6×6 k-mesh, 13 empty bands): 5 s on 4 vCPUs (AMD EPYC)", "time_is_shared_with": ["r²SCAN+rVV10 with independent particles and HSE06's gap", "r²SCAN+rVV10 with independent particles and HSE06's gap, at 589 nm"]}, {"method": "r²SCAN0", "program": "our DFT code", "structure_from": "r²SCAN0", "calculation": "the dielectric response", "qualified_as": {"refractive index": "of the electrons alone, at long wavelengths", "birefringence": "of the electrons alone, at long wavelengths; in size"}, "values": {"static permittivity": 6.01, "electronic permittivity": 4.07, "refractive index": 2.02, "birefringence": 0.0}, "vCPU_hours": 0.46, "longest_run": "Our DFT code, r²SCAN0 DFPT Γ-point phonons with their ground state (2 atoms, 6×6×6 k-mesh): 45 s on 16 vCPUs (AMD EPYC)"}, {"method": "r²SCANh", "program": "our DFT code", "structure_from": "r²SCANh", "calculation": "the dielectric response", "qualified_as": {"refractive index": "of the electrons alone, at long wavelengths", "birefringence": "of the electrons alone, at long wavelengths; in size"}, "caution": "Some of these results are doubtful; see the notes after them.", "values": {"static permittivity": 6.33, "electronic permittivity": 4.37, "refractive index": 2.09, "birefringence": 0.0}, "vCPU_hours": 0.43, "longest_run": "Our DFT code, r²SCANh DFPT Γ-point phonons with their ground state (2 atoms, 6×6×6 k-mesh): 48 s on 16 vCPUs (AMD EPYC)", "notes_on_the_results": {"notes": ["The field's k-mesh was a little too coarse. So the response is corrected by two thirds of the change that r²SCAN shows from that mesh to a converged one, since HSE06's electronic permittivity changed by about that share in our tests."]}}], "GW and the Bethe–Salpeter equation": [{"method": "r²SCAN+rVV10 with independent particles and G₀W₀'s gap", "program": "our DFT code", "structure_from": "r²SCAN+rVV10", "calculation": "an absorption spectrum", "values": {"electronic permittivity": 4.33}, "vCPU_hours": 0.12, "longest_run": "Our DFT code, r²SCAN+rVV10 single point with independent-particle optics (2 atoms, 6×6×6 k-mesh, 13 empty bands, k·p interpolation between the k-points): 28 s on 4 vCPUs (Intel Xeon)", "time_is_shared_with": ["r²SCAN+rVV10 with independent particles and G₀W₀'s gap, at 589 nm", "r²SCAN+rVV10 with independent particles and G₀W₀'s gap, at long wavelengths"], "notes_on_the_results": {"notes": ["The compact d levels of Ag converge very slowly with the basis in GW, so where they form a band edge, the gap rests on our DFT code's correction for that basis, and may be off by a few tenths of an eV."]}}, {"method": "r²SCAN+rVV10 with independent particles and G₀W₀'s gap, at 589 nm", "program": "our DFT code", "structure_from": "r²SCAN+rVV10", "calculation": "an absorption spectrum", "qualified_as": {"birefringence": "in size"}, "notes": ["A shift to G₀W₀'s gap, with no excitons to draw the absorption back down, tends to make the index and its dispersion too low, most where the gap is wide."], "values": {"refractive index": 2.16, "birefringence": 0.0}, "vCPU_hours": 0.12, "longest_run": "Our DFT code, r²SCAN+rVV10 single point with independent-particle optics (2 atoms, 6×6×6 k-mesh, 13 empty bands, k·p interpolation between the k-points): 28 s on 4 vCPUs (Intel Xeon)", "time_is_shared_with": ["r²SCAN+rVV10 with independent particles and G₀W₀'s gap", "r²SCAN+rVV10 with independent particles and G₀W₀'s gap, at long wavelengths"], "notes_on_the_results": {"notes": ["The compact d levels of Ag converge very slowly with the basis in GW, so where they form a band edge, the gap rests on our DFT code's correction for that basis, and may be off by a few tenths of an eV."]}}, {"method": "r²SCAN+rVV10 with independent particles and G₀W₀'s gap, at long wavelengths", "program": "our DFT code", "structure_from": "r²SCAN+rVV10", "calculation": "an absorption spectrum", "qualified_as": {"birefringence": "in size"}, "notes": ["A shift to G₀W₀'s gap, with no excitons to draw the absorption back down, tends to make the index and its dispersion too low, most where the gap is wide."], "values": {"refractive index": 2.08, "birefringence": 0.0}, "vCPU_hours": 0.12, "longest_run": "Our DFT code, r²SCAN+rVV10 single point with independent-particle optics (2 atoms, 6×6×6 k-mesh, 13 empty bands, k·p interpolation between the k-points): 28 s on 4 vCPUs (Intel Xeon)", "time_is_shared_with": ["r²SCAN+rVV10 with independent particles and G₀W₀'s gap", "r²SCAN+rVV10 with independent particles and G₀W₀'s gap, at 589 nm"], "notes_on_the_results": {"notes": ["The compact d levels of Ag converge very slowly with the basis in GW, so where they form a band edge, the gap rests on our DFT code's correction for that basis, and may be off by a few tenths of an eV."]}}]}, "notes_on_the_results": {"notes_on_several_methods": [{"methods": ["LDA", "BLYP", "PBE", "PBEsol in our DFT code, on the structure from PBEsol", "revPBE", "RPBE", "PBE+D3", "revPBE+D3", "r²SCAN in our DFT code, on the structure from r²SCAN", "r²SCAN+D3"], "note": "The k-mesh may be coarse for the vibrations. It wasn't refined further, since a small error in their forces would change the static permittivity by under 4%."}]}}